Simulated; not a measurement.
{"material": "amorphous Al₀.₆Sc₀.₄O₁.₂₉N₀.₁₄ on monolayer WS₂", "family": "amorphous insulators on monolayer channels", "design": {"channel": "WS2", "host": "Al", "guest": "Sc", "share": 0.4, "nitrogen": 0.1}, "what": "one periodic stack of amorphous Al₀.₆Sc₀.₄O₁.₂₉N₀.₁₄ and monolayer WS₂, with two interfaces", "formula": "Al33Sc22W12H8N9O73S24", "method": "A stack is periodic, with one perfect trigonal prismatic sheet of 12 formula units between the two faces of a film of the insulator. The film was melted and quenched alone by the learned potential PET-MAD, with every mass set to 25 u, and four hydrogens on each face, which extra anions balance (two H₂O in an oxide). Restraints kept it within 21 Å, the anions apart, and each hydrogen on an anion near its face. That potential, with D3's dispersion, laid the sheet on the film and set the stack's height. Then r²SCAN+rVV10 relaxed its atoms for up to about eight steps at Γ, and r²SCAN at one other k-point lined up the sheet and the film's middle by the potentials at their atoms. The insulator's edges are medians over 6 cells of the glass alone, which PET-MAD quenched and r²SCAN relaxed. They are from PBE0 with 1/ε∞ of exact exchange, in one snapshot of PET-MAD's zero-point and 300 K vibrations. The sheet is cut from the 2H crystal, as r²SCAN+rVV10 relaxes that. Its edges are the free sheet's in HSE06, each moved as spin–orbit coupling moves r²SCAN's. The code is our DFT code, but for the crystal, the spin–orbit shifts and the glass's ε∞, which are VASP's.", "check_against_measurements": {"summary": "This method failed its check, against 20 barriers for holes by photoemission on MoS₂ and WS₂ of one or more layers. A change of insulator was 1.31 eV off (root mean square), where 0.5 was allowed and predicting no change gives 1.28. The values were 1.0 eV off, and the worst, one each of TiO₂ and ZnO, 2.5 eV. Three changes of channel on silica were 0.95 eV off, against 0.57. Six conduction edges by internal photoemission were from 0.4 eV too low to 1.4 eV too high. These figures are from before hydrogen was tethered to the anions in the melt. The channel's gap, which the barrier for electrons subtracts, is unchecked, as are the density, the permittivity and the bonds.", "properties": {}}, "caveats": ["The barriers rest on the dipoles of the film's faces, which the potential and the assumed amount of hydrogen set, and the standard errors leave that out. The potential feels no long-range field, and nothing keeps a film unpolarised. So a stack's barriers are for the film's middle, between faces whose own can differ by 2 eV. An insulator that is grown on a sheet may meet it quite differently, and its screening of the sheet's gap isn't included.", "A stack has a gap if r²SCAN gives it over 0.3 eV at its one k-point. The others are averaged in, and the mean is unsound if they are the majority.", "By our own rule, a cell is partly crystallised if its cations' strongest Bragg peak is over half a perfect crystal's. Glassy ones have 0.15 to 0.4 of it, and some lie between.", "The hybrid's gaps of these glasses can miss those of real films by about 2 eV either way. Silica's is 9.9 eV against a measured 8.9 (Afanas'ev and Stesmans, 2000).", "The quick quench leaves defects in some films, such as molecules of water, or silicon with under four anions."], "against_photoemission": "This very pair wasn't compared. In the check's Al₂O₃ on monolayer WS₂, the barrier for holes is 0.32 eV above one group's measured value. Nitrogen moves the valence edge, and this design may miss by another amount.", "this_stack": {"electron_barrier_ev": 2.102, "hole_barrier_ev": 1.734, "r2scan_gap_at_one_k_point_ev": 2.042}, "mean_of_all_stacks": {"electron_barrier_ev": 2.027, "hole_barrier_ev": 1.811, "percent_with_a_gap": 100.0}, "partly_crystallised": false, "strongest_bragg_peak_of_the_cations": 0.164, "closest_pair_across_without_hydrogen": {"atoms": "S–O", "angstrom": 2.9}, "hydrogens_on_no_anion": 0, "oxygens_with_two_or_more_hydrogens": 0, "quench_ps": 14.1, "structure_from_learned_potential": {"lattice_angstrom": [[10.97, 0.0, 0.0], [-5.485, 9.5, 0.0], [0.0, 0.0, 24.463]], "sites_fractional": [["W", 0.1897, 0.6627, 0.0671], ["S", 0.8575, 0.3301, 0.003], ["S", 0.8553, 0.3283, 0.1301], ["W", 0.3572, 0.9946, 0.0664], ["S", 0.0234, 0.6633, 0.0031], ["S", 0.023, 0.662, 0.1311], ["W", 0.19, 0.1628, 0.0667], ["S", 0.857, 0.8287, 0.0037], ["S", 0.8563, 0.8291, 0.1311], ["W", 0.3572, 0.4952, 0.0663], ["S", 0.0232, 0.1622, 0.0032], ["S", 0.0236, 0.1622, 0.1308], ["W", 0.523, 0.8283, 0.0664], ["S", 0.1894, 0.4955, 0.0038], ["S", 0.1903, 0.495, 0.1305], ["W", 0.5235, 0.329, 0.0656], ["S", 0.19, 0.9947, 0.0039], ["S", 0.1916, 0.9966, 0.1306], ["W", 0.6893, 0.6616, 0.067], ["S", 0.3556, 0.3277, 0.0022], ["S", 0.3581, 0.3292, 0.1294], ["W", 0.8569, 0.9957, 0.0669], ["S", 0.5238, 0.6619, 0.0025], ["S", 0.5222, 0.6618, 0.1305], ["W", 0.6905, 0.1614, 0.0656], ["S", 0.356, 0.828, 0.0026], ["S", 0.3572, 0.8296, 0.1306], ["W", 0.8564, 0.4962, 0.0667], ["S", 0.5227, 0.1616, 0.0019], ["S", 0.525, 0.1622, 0.1285], ["W", 0.0229, 0.8281, 0.0675], ["S", 0.6903, 0.4966, 0.0024], ["S", 0.6882, 0.494, 0.1304], ["W", 0.0228, 0.328, 0.067], ["S", 0.691, 0.9944, 0.0023], ["S", 0.6898, 0.9959, 0.1301], ["O", 0.9263, 0.0676, 0.3302], ["Al", 0.9823, 0.4372, 0.8498], ["Al", 0.6009, 0.715, 0.5038], ["N", 0.3783, 0.4981, 0.6695], ["O", 0.5065, 0.3391, 0.5069], ["Al", 0.3544, 0.1155, 0.2912], ["Al", 0.0013, 0.7001, 0.3883], ["O", 0.9594, 0.1109, 0.8037], ["Al", 0.0485, 0.8701, 0.3055], ["O", 0.0202, 0.0008, 0.9021], ["O", 0.0217, 0.7606, 0.7091], ["O", 0.3675, 0.3915, 0.8753], ["O", 0.7146, 0.6457, 0.4884], ["O", 0.2745, 0.1247, 0.4688], ["O", 0.1675, 0.0396, 0.288], ["O", 0.4351, 0.222, 0.234], ["Al", 0.7528, 0.6588, 0.317], ["O", 0.562, 0.0753, 0.6816], ["Sc", 0.8256, 0.2379, 0.5717], ["Sc", 0.9262, 0.6833, 0.5251], ["Sc", 0.7312, 0.4278, 0.6191], ["Sc", 0.6095, 0.9228, 0.6583], ["O", 0.3612, 0.2622, 0.6067], ["Al", 0.3294, 0.3029, 0.4457], ["N", 0.8725, 0.801, 0.5865], ["O", 0.391, 0.7942, 0.6315], ["Al", 0.0035, 0.7943, 0.6353], ["O", 0.2725, 0.3452, 0.5129], ["O", 0.1852, 0.806, 0.4148], ["O", 0.7788, 0.0713, 0.7227], ["O", 0.0882, 0.3748, 0.321], ["O", 0.9778, 0.8585, 0.3729], ["O", 0.1747, 0.6044, 0.709], ["O", 0.9516, 0.6063, 0.4519], ["N", 0.4165, 0.2545, 0.3443], ["O", 0.3813, 0.521, 0.326], ["Sc", 0.8423, 0.1924, 0.3511], ["Al", 0.4139, 0.6376, 0.6135], ["Al", 0.8556, 0.9248, 0.378], ["Al", 0.7112, 0.6755, 0.6221], ["O", 0.5267, 0.9964, 0.8185], ["O", 0.9506, 0.3283, 0.4113], ["N", 0.8124, 0.0628, 0.6156], ["O", 0.6149, 0.5045, 0.2912], ["O", 0.0757, 0.7117, 0.5942], ["Sc", 0.8635, 0.396, 0.4693], ["O", 0.8313, 0.5797, 0.354], ["Al", 0.2795, 0.7818, 0.3095], ["Sc", 0.5396, 0.157, 0.5104], ["O", 0.7047, 0.8888, 0.5257], ["O", 0.8042, 0.6183, 0.6652], ["O", 0.4536, 0.5934, 0.5445], ["Sc", 0.2232, 0.511, 0.5165], ["Sc", 0.4885, 0.6091, 0.7392], ["Sc", 0.1684, 0.4449, 0.6651], ["O", 0.247, 0.5683, 0.4274], ["O", 0.8021, 0.533, 0.7656], ["Al", 0.6987, 0.9861, 0.4639], ["O", 0.9808, 0.5894, 0.8597], ["Sc", 0.4903, 0.6568, 0.3832], ["O", 0.3008, 0.9171, 0.7239], ["O", 0.1934, 0.0733, 0.8009], ["Sc", 0.4352, 0.1255, 0.6367], ["O", 0.152, 0.9771, 0.6331], ["Al", 0.2428, 0.9563, 0.4556], ["O", 0.5029, 0.4395, 0.753], ["Sc", 0.9636, 0.5262, 0.7204], ["Al", 0.4238, 0.3529, 0.6807], ["N", 0.8745, 0.3683, 0.6607], ["O", 0.4835, 0.4814, 0.4259], ["O", 0.6226, 0.2229, 0.5882], ["Al", 0.4365, 0.4068, 0.5574], ["O", 0.5123, 0.2526, 0.808], ["O", 0.1506, 0.4767, 0.8788], ["Sc", 0.753, 0.1236, 0.8118], ["O", 0.8837, 0.781, 0.2684], ["O", 0.8444, 0.2718, 0.8757], ["Al", 0.3237, 0.7629, 0.438], ["O", 0.6003, 0.7463, 0.6317], ["Al", 0.8549, 0.9538, 0.5681], ["Al", 0.0291, 0.9998, 0.8328], ["O", 0.9793, 0.3765, 0.7826], ["Al", 0.9202, 0.0946, 0.6756], ["O", 0.2826, 0.7312, 0.5106], ["Al", 0.8193, 0.9158, 0.7635], ["Sc", 0.1979, 0.0807, 0.5574], ["O", 0.9186, 0.8427, 0.7958], ["Al", 0.316, 0.7767, 0.699], ["O", 0.5862, 0.3343, 0.6832], ["O", 0.5325, 0.783, 0.452], ["O", 0.3376, 0.1742, 0.7087], ["O", 0.424, 0.9889, 0.4473], ["O", 0.7002, 0.762, 0.3563], ["O", 0.7019, 0.7393, 0.7351], ["O", 0.4258, 0.6592, 0.8205], ["N", 0.2638, 0.3368, 0.2561], ["O", 0.0122, 0.3545, 0.5179], ["N", 0.7234, 0.1524, 0.4975], ["O", 0.2379, 0.3885, 0.7858], ["O", 0.3675, 0.0103, 0.5648], ["O", 0.6777, 0.2121, 0.3292], ["O", 0.8315, 0.4689, 0.5436], ["O", 0.6985, 0.2445, 0.7616], ["O", 0.1335, 0.8791, 0.5143], ["Al", 0.3067, 0.4926, 0.8466], ["O", 0.6796, 0.3658, 0.431], ["Sc", 0.0253, 0.1941, 0.4745], ["O", 0.7024, 0.916, 0.8139], ["O", 0.1019, 0.7477, 0.3187], ["Al", 0.6219, 0.474, 0.4622], ["Sc", 0.5136, 0.0243, 0.3689], ["Al", 0.2404, 0.4852, 0.2786], ["Al", 0.5205, 0.8375, 0.8039], ["Sc", 0.6439, 0.3678, 0.3491], ["O", 0.5995, 0.5056, 0.5958], ["O", 0.4786, 0.804, 0.7314], ["N", 0.265, 0.6538, 0.2588], ["Al", 0.6331, 0.3792, 0.7584], ["Sc", 0.1411, 0.1995, 0.3267], ["Al", 0.0633, 0.2756, 0.77], ["Al", 0.7407, 0.2111, 0.6964], ["Al", 0.2368, 0.8212, 0.5589], ["Al", 0.8464, 0.7025, 0.7386], ["O", 0.0215, 0.0827, 0.5413], ["Sc", 0.467, 0.0854, 0.7622], ["O", 0.8698, 0.0058, 0.4418], ["O", 0.9446, 0.9645, 0.7049], ["Al", 0.4312, 0.3959, 0.2948], ["Al", 0.1339, 0.4123, 0.3913], ["O", 0.6838, 0.0198, 0.3897], ["N", 0.1686, 0.2701, 0.4085], ["O", 0.3806, 0.9712, 0.3022], ["O", 0.2246, 0.535, 0.595], ["Sc", 0.3507, 0.281, 0.8112], ["O", 0.0657, 0.2498, 0.6985], ["O", 0.3949, 0.792, 0.3658], ["Sc", 0.1537, 0.9855, 0.7207], ["H", 0.8684, 0.7933, 0.2303], ["H", 0.2032, 0.6512, 0.2275], ["H", 0.2457, 0.2835, 0.2206], ["H", 0.5166, 0.225, 0.2181], ["H", 0.8178, 0.2649, 0.9138], ["H", 0.0896, 0.9916, 0.9227], ["H", 0.9049, 0.6015, 0.8466], ["H", 0.1586, 0.486, 0.9187]]}, "structure_after_r2scan": {"lattice_angstrom": [[10.97, 0.0, 0.0], [-5.485, 9.5, 0.0], [0.0, 0.0, 24.463]], "sites_fractional": [["W", 0.2404, 0.6745, 0.0665], ["S", 0.9089, 0.3423, 0.0024], ["S", 0.9064, 0.3396, 0.1302], ["W", 0.4072, 0.0065, 0.0656], ["S", 0.0737, 0.6738, 0.0021], ["S", 0.0734, 0.6739, 0.1307], ["W", 0.2407, 0.1744, 0.066], ["S", 0.9052, 0.8384, 0.0026], ["S", 0.9063, 0.8399, 0.1304], ["W", 0.4077, 0.5064, 0.0656], ["S", 0.0737, 0.1746, 0.002], ["S", 0.0735, 0.173, 0.1304], ["W", 0.5734, 0.84, 0.0658], ["S", 0.2404, 0.5075, 0.0027], ["S", 0.2413, 0.507, 0.1302], ["W", 0.5735, 0.34, 0.0657], ["S", 0.2401, 0.0069, 0.002], ["S", 0.2407, 0.0069, 0.1299], ["W", 0.7393, 0.6724, 0.0664], ["S", 0.4071, 0.3398, 0.0013], ["S", 0.408, 0.3413, 0.1296], ["W", 0.9071, 0.0069, 0.0659], ["S", 0.574, 0.6733, 0.0016], ["S", 0.5726, 0.6732, 0.1303], ["W", 0.7411, 0.1731, 0.0653], ["S", 0.4065, 0.8395, 0.0016], ["S", 0.4076, 0.8411, 0.1304], ["W", 0.9069, 0.5075, 0.0664], ["S", 0.574, 0.1735, 0.0011], ["S", 0.5755, 0.173, 0.1288], ["W", 0.0733, 0.84, 0.0662], ["S", 0.7406, 0.5072, 0.0018], ["S", 0.7393, 0.5056, 0.1306], ["W", 0.074, 0.3399, 0.0666], ["S", 0.7409, 0.006, 0.0012], ["S", 0.7401, 0.0069, 0.1299], ["O", 0.917, 0.0656, 0.3307], ["Al", 0.9636, 0.4314, 0.8505], ["Al", 0.5879, 0.7139, 0.5043], ["N", 0.3654, 0.4949, 0.6707], ["O", 0.4922, 0.3394, 0.5066], ["Al", 0.3432, 0.1113, 0.2874], ["Al", 0.9898, 0.6984, 0.3881], ["O", 0.9461, 0.106, 0.806], ["Al", 0.0388, 0.869, 0.3057], ["O", 0.0346, 0.0016, 0.9024], ["O", 0.0109, 0.759, 0.7103], ["O", 0.3547, 0.3925, 0.8777], ["O", 0.7006, 0.6439, 0.4879], ["O", 0.2638, 0.1237, 0.469], ["O", 0.156, 0.038, 0.2868], ["O", 0.4174, 0.1865, 0.2244], ["Al", 0.7413, 0.6583, 0.317], ["O", 0.5498, 0.0729, 0.6815], ["Sc", 0.8129, 0.2353, 0.5715], ["Sc", 0.9115, 0.6819, 0.5245], ["Sc", 0.7197, 0.4264, 0.619], ["Sc", 0.5965, 0.9189, 0.6595], ["O", 0.3492, 0.2599, 0.6068], ["Al", 0.3172, 0.3034, 0.4489], ["N", 0.8588, 0.7983, 0.586], ["O", 0.38, 0.791, 0.6328], ["Al", 0.9873, 0.7882, 0.6356], ["O", 0.2589, 0.3442, 0.5143], ["O", 0.1733, 0.8039, 0.4152], ["O", 0.7655, 0.0684, 0.7241], ["O", 0.0758, 0.3697, 0.3207], ["O", 0.9671, 0.8572, 0.3729], ["O", 0.1612, 0.6004, 0.7093], ["O", 0.9382, 0.6042, 0.4515], ["N", 0.4093, 0.2538, 0.3386], ["O", 0.3653, 0.5195, 0.3268], ["Sc", 0.8315, 0.1895, 0.3506], ["Al", 0.4012, 0.6349, 0.6145], ["Al", 0.8446, 0.9228, 0.3783], ["Al", 0.6989, 0.6731, 0.6225], ["O", 0.5133, 0.994, 0.818], ["O", 0.9389, 0.3234, 0.4115], ["N", 0.7997, 0.0605, 0.6167], ["O", 0.6026, 0.507, 0.2901], ["O", 0.0619, 0.7089, 0.594], ["Sc", 0.851, 0.3944, 0.4688], ["O", 0.8188, 0.5784, 0.3539], ["Al", 0.2676, 0.7789, 0.3097], ["Sc", 0.5265, 0.1565, 0.5097], ["O", 0.6925, 0.8881, 0.5255], ["O", 0.7972, 0.6193, 0.6646], ["O", 0.4418, 0.5918, 0.5454], ["Sc", 0.2088, 0.5096, 0.5172], ["Sc", 0.4747, 0.6053, 0.7407], ["Sc", 0.1543, 0.44, 0.6658], ["O", 0.233, 0.5647, 0.4277], ["O", 0.7896, 0.5304, 0.7661], ["Al", 0.6868, 0.9845, 0.4638], ["O", 0.9648, 0.585, 0.8609], ["Sc", 0.4788, 0.6563, 0.3836], ["O", 0.2882, 0.9136, 0.7242], ["O", 0.182, 0.0748, 0.7985], ["Sc", 0.4255, 0.1244, 0.6355], ["O", 0.1357, 0.973, 0.6328], ["Al", 0.2315, 0.9551, 0.4554], ["O", 0.4879, 0.4346, 0.754], ["Sc", 0.95, 0.5225, 0.7208], ["Al", 0.4121, 0.3499, 0.681], ["N", 0.863, 0.3659, 0.6613], ["O", 0.47, 0.4778, 0.425], ["O", 0.61, 0.2227, 0.5876], ["Al", 0.4242, 0.4061, 0.5583], ["O", 0.4991, 0.2501, 0.8087], ["O", 0.131, 0.469, 0.8801], ["Sc", 0.7358, 0.1179, 0.8115], ["O", 0.8731, 0.7811, 0.2691], ["O", 0.8216, 0.2675, 0.8752], ["Al", 0.3107, 0.7594, 0.438], ["O", 0.5877, 0.7431, 0.6328], ["Al", 0.8421, 0.9519, 0.5683], ["Al", 0.0207, 0.9973, 0.8328], ["O", 0.9655, 0.3719, 0.7836], ["Al", 0.9068, 0.0905, 0.6771], ["O", 0.269, 0.7288, 0.5107], ["Al", 0.8056, 0.9107, 0.7656], ["Sc", 0.1838, 0.0785, 0.5579], ["O", 0.9054, 0.8384, 0.798], ["Al", 0.3029, 0.7728, 0.6997], ["O", 0.5764, 0.3348, 0.6838], ["O", 0.5175, 0.7796, 0.4526], ["O", 0.3286, 0.1694, 0.7073], ["O", 0.4129, 0.9886, 0.4472], ["O", 0.6887, 0.7605, 0.3569], ["O", 0.6893, 0.7343, 0.7365], ["O", 0.4093, 0.6561, 0.8222], ["N", 0.2577, 0.3386, 0.2546], ["O", 0.998, 0.3519, 0.5181], ["N", 0.7108, 0.1519, 0.4973], ["O", 0.2238, 0.3848, 0.7878], ["O", 0.3541, 0.0072, 0.5646], ["O", 0.6662, 0.2095, 0.3297], ["O", 0.8181, 0.467, 0.5431], ["O", 0.6848, 0.2418, 0.7617], ["O", 0.1199, 0.8779, 0.5138], ["Al", 0.2905, 0.4901, 0.8484], ["O", 0.6651, 0.363, 0.4306], ["Sc", 0.0117, 0.1924, 0.474], ["O", 0.6866, 0.9106, 0.8148], ["O", 0.0898, 0.7446, 0.3188], ["Al", 0.6087, 0.4723, 0.4615], ["Sc", 0.5024, 0.0226, 0.3687], ["Al", 0.2269, 0.4823, 0.2778], ["Al", 0.5047, 0.8336, 0.8051], ["Sc", 0.6332, 0.3667, 0.3479], ["O", 0.5872, 0.5029, 0.5966], ["O", 0.465, 0.7997, 0.7325], ["N", 0.2515, 0.651, 0.2584], ["Al", 0.6203, 0.3767, 0.7591], ["Sc", 0.1323, 0.1976, 0.3264], ["Al", 0.0495, 0.2705, 0.7718], ["Al", 0.728, 0.2081, 0.6969], ["Al", 0.2215, 0.8189, 0.5584], ["Al", 0.8361, 0.7012, 0.7399], ["O", 0.0084, 0.0824, 0.5418], ["Sc", 0.4524, 0.0836, 0.7615], ["O", 0.8582, 0.0029, 0.4421], ["O", 0.9302, 0.9601, 0.7068], ["Al", 0.42, 0.4013, 0.2966], ["Al", 0.1222, 0.4094, 0.3909], ["O", 0.6724, 0.0169, 0.3898], ["N", 0.1584, 0.2679, 0.4088], ["O", 0.3668, 0.9672, 0.3035], ["O", 0.2123, 0.5319, 0.596], ["Sc", 0.3391, 0.2807, 0.8137], ["O", 0.0533, 0.2449, 0.7003], ["O", 0.3828, 0.7883, 0.3662], ["Sc", 0.1419, 0.9836, 0.7194], ["H", 0.8606, 0.7926, 0.2308], ["H", 0.1859, 0.6482, 0.2284], ["H", 0.2394, 0.2823, 0.2198], ["H", 0.5099, 0.2001, 0.2186], ["H", 0.7815, 0.2593, 0.911], ["H", 0.1064, 0.9855, 0.9173], ["H", 0.893, 0.6015, 0.8463], ["H", 0.1401, 0.4785, 0.9196]]}, "definitions": "The barrier for holes is the channel's valence edge less the insulator's, and that for electrons is the insulator's conduction edge less the channel's. By our own rule, the glass's valence edge passes over one filled level for every 20 anions, which in oxides usually puts it 0.2 to 0.7 eV under the highest, and with nitrogen can put it further. Its conduction edge passes over up to as many empty levels that are spread over fewer than ten atoms.", "run_times": ["r²SCAN and HSE06 on the channel in our DFT code, 2 runs (3 to 12 atoms): 22 to 28 s each on 16 vCPUs (AMD EPYC, Intel Xeon).", "melt, quench and vibrations of the glass with PET-MAD, 6 runs (119 atoms): 2,508 to 2,598 s each on 4 vCPUs (AMD EPYC).", "r²SCAN relaxation of the glass in our DFT code, 6 runs (119 atoms): 114 to 399 s each on 16 vCPUs (AMD EPYC).", "levels of the glass in our DFT code, once with HSE06 and twice with dielectric-dependent PBE0, 6 runs (119 atoms): 229 to 362 s each on 16 vCPUs (AMD EPYC).", "melt and quench of the film with PET-MAD, 16 runs (145 atoms): 1,000 to 2,717 s each on 4 vCPUs (AMD EPYC, Intel Xeon).", "relaxation of the sheet on the film with PET-MAD and D3, 16 runs (181 atoms): 473 to 828 s each on 4 vCPUs (AMD EPYC).", "r²SCAN+rVV10 relaxation of the stack in our DFT code, 16 runs (181 atoms): 80 to 136 s each on 16 vCPUs (AMD EPYC, Intel Xeon)."]}